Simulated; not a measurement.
{"formula": "Sc7Ga2Te2", "space_group": "Imm2", "property": "a calculation that gave no result", "of": {"calculation": "a calculation of field gradients", "settings": {"element": "Ga", "spin_orbit": false}}, "method": {"name": "a calculation of field gradients, for the crystal as relaxed in r²SCAN", "program": "dft"}, "caution": "The crystal's structure or ground state is in some doubt; see the notes after the results.", "structure": {"cell": {"a": 4.068, "b": 13.849, "c": 8.897}, "sites": [["Sc", "2a", 0, 0, 0], ["Sc", "4d", 0, 0.1316, 0.4001], ["Sc", "4d", 0, 0.315, 0.6136], ["Sc", "4d", 0, 0.3531, 0.2472], ["Ga", "4d", 0, 0.2314, 0.9227], ["Te", "2a", 0, 0, 0.6576], ["Te", "2b", 0, 0.5, 0.7593]], "relaxed_in": "r²SCAN", "starting_structure": "a calculated one from the Alexandria database"}, "ground_state": {"method": "r²SCAN", "program": "dft", "energy_above_hull_meV_per_atom": 18, "magnetic_order": "antiferromagnetic"}, "notes_on_the_results": {"notes": ["The electrons settled in another state when they were calculated again.", "The remaining notes are on the crystal's structure and ground state.", "DFT often gives a metal weak moments that the real one lacks, so this one's may not be real."]}, "run_times": {"this_calculation": ["r²SCAN single point with electric field gradients, with its SCF unconverged, 2 runs (22 atoms, 432 k-points, spin-polarised): 15 to 22 min each on 16 vCPUs (AMD EPYC).", "r²SCAN single point with electric field gradients, 2 runs (22 atoms, 432 k-points, spin-polarised): 28 to 33 min each on 32 vCPUs (AMD EPYC).", "Together these used 42 vCPU-hours."]}}